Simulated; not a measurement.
{"formula": "NbNi3Zn2", "space_group": "P4/mmm", "property": "Bader charges", "method": {"name": "r²SCAN, with Bader's analysis of the density", "program": "our DFT code", "known_error": "In our tests on over 100 crystals, our DFT code's and VASP's mean charges of an element differed by 0.01 e in the median, and by about 0.3 e at most, in perchlorates, where our DFT code's match a calculation with all the electrons."}, "notes": ["Sites are numbered by element in the order of the structure's list, and are given only where an element's atoms differ by 0.05 e or more.", "A Bader charge is not an oxidation state: in a salt it's usually smaller, and in an alloy it also counts how the atoms share the space.", "Our own script averages the atoms' charges, and gives any maximum of the density on a bond between two like atoms of a non-metal or metalloid to those atoms.", "Electrons between the atoms, as in an electride, count as an atom's unless the density has a maximum there."], "values": {"mean_charges_e": {"Nb": 0.85, "Ni": -0.42, "Zn": 0.21}, "charges_of_unlike_sites_e": {"Ni1": -0.23, "Ni2": -0.52}, "mean_basin_volumes_Å3": {"Nb": 13.9, "Ni": 12.7, "Zn": 11.2}}, "structure": {"cell": {"a": 2.744, "c": 9.863}, "sites": [["Nb", "1a", 0, 0, 0], ["Ni", "1d", 0.5, 0.5, 0.5], ["Ni", "2h", 0.5, 0.5, 0.1885], ["Zn", "2g", 0, 0, 0.3439]], "relaxed_in": "r²SCAN", "starting_structure": "a calculated one from the Alexandria database"}, "ground_state": {"method": "r²SCAN", "program": "our DFT code", "energy_above_hull_meV_per_atom": 31, "magnetic_order": "none"}, "run_times": {"this_property": ["Our DFT code, r²SCAN single point with Bader charges (6 atoms, 1,176 k-points): 20 s on 4 vCPUs (AMD EPYC)."]}}